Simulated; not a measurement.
{"formula": "PtSnTe", "space_group": "P2_13", "property": "Bader charges", "method": {"name": "r²SCAN, with Bader's analysis of the density", "program": "our DFT code", "known_error": "In our tests on over 100 crystals, our DFT code's and VASP's mean charges of an element differed by 0.01 e in the median, and by about 0.3 e at most, in perchlorates, where our DFT code's match a calculation with all the electrons."}, "notes": ["A Bader charge is not an oxidation state: in a salt it's usually smaller, and in an alloy it also counts how the atoms share the space.", "Our own script averages the atoms' charges, and gives any maximum of the density on a bond between two like atoms of a non-metal or metalloid to those atoms.", "The values leave out spin–orbit coupling."], "caution": "The crystal's structure or ground state is in some doubt; see the notes after the results.", "values": {"mean_charges_e": {"Pt": -0.82, "Sn": 0.87, "Te": -0.05}, "mean_basin_volumes_Å3": {"Pt": 23.1, "Sn": 20.3, "Te": 26.6}}, "structure": {"cell": {"a": 6.544}, "sites": [["Pt", "4a", 0.2533, 0.2533, 0.2533], ["Sn", "4a", 0.8761, 0.8761, 0.8761], ["Te", "4a", 0.6231, 0.6231, 0.6231]], "relaxed_in": "r²SCAN", "starting_structure": "a calculated one from the Materials Project"}, "ground_state": {"method": "r²SCAN", "program": "our DFT code", "energy_above_hull_meV_per_atom": 14, "magnetic_order": "none"}, "notes_on_the_results": {"notes": ["The remaining notes are on the crystal's structure and ground state.", "The crystal lies 14 meV per atom above another structure of this formula, one built by analogy in space group Pbca.", "Without spin–orbit coupling, a narrow gap in r²SCAN of a compound of Sb, Te, Hg or Tl can be too wide as well as too narrow."]}, "run_times": {"this_property": ["Our DFT code, r²SCAN single point with Bader charges (12 atoms, 128 k-points): 17 s on 4 vCPUs (AMD EPYC)."]}}